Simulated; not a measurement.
{"series": "Os adatoms on metals' fcc (100) faces", "what_changes": "the substrate's metal", "about": "These values are gathered from the members' own records, and the series may have further members that aren't given here. A pair of members is compared in the methods that have both. The methods disagree on it if two put it in opposite orders, each by more than any stated margin, and it's otherwise too close to tell if one is within that margin. Signs are counted likewise. A percentage is null where the mean size is within the margin. Agreement between methods doesn't show that they're right.", "quantities": [{"quantity": "barrier for hopping, in the easiest direction, in eV", "methods_and_checks": ["Plane-wave PAW in the DFT code. Sites and paths were searched on a learned potential that was corrected to each member's first method, and were converged in every semilocal one, while any hybrid's values are single points. A barrier for hopping is the highest saddle on the lowest route that was found from the adatom's lowest site to a copy of it, less that site's energy. On flat faces, mostly of metals, r²SCAN+rVV10's barriers have a median error of 26% against 87 measurements, which misses our mark of 20%."], "members": [{"member": "Ni(100)", "RPBE": 1.104, "r²SCAN+rVV10": 1.095}, {"member": "Cu(100)", "r²SCAN+rVV10": 1.015, "PBEsol": 1.146, "RPBE": 1.002}, {"member": "Rh(100)", "note": "Its own record lists a doubt.", "r²SCAN+rVV10": 1.379, "PBEsol": 1.467, "RPBE": 1.311}, {"member": "Pd(100)", "note": "Its own record lists a doubt, and the adatom is only metastable on the surface. A rearranged structure has an adsorption energy of -7.84 eV in PBEsol.", "PBEsol": 1.535, "r²SCAN+rVV10": 1.37, "RPBE": 1.309}, {"member": "Ag(100)", "r²SCAN+rVV10": 0.909, "PBEsol": 1.198, "RPBE": 0.922}, {"member": "Ir(100)", "r²SCAN+rVV10": 1.428, "PBEsol": 1.437, "RPBE": 1.291}, {"member": "Pt(100)", "note": "Its own record lists a doubt, and the adatom is only metastable on the surface. A rearranged structure has an adsorption energy of -7.19 eV in r²SCAN+rVV10.", "r²SCAN+rVV10": 1.611, "PBEsol": 1.689, "RPBE": 1.461}, {"member": "Au(100)", "note": "Its own record lists a doubt, and the adatom is only metastable on the surface. A rearranged structure has an adsorption energy of -5.09 eV in r²SCAN+rVV10.", "r²SCAN+rVV10": 1.438, "PBEsol": 1.69, "RPBE": 1.447}], "agreement": {"margin": 0.02, "r²SCAN+rVV10 against RPBE": {"on_each_member's_sign": {"agree": 8, "disagree": 0}, "on_each_pair's_order": {"agree": 23, "disagree": 0, "too_close_to_tell": 5}, "mean_difference": 0.0497, "mean_absolute_difference_as_percent_of_the_mean_size": 4.7, "mean_absolute_difference_in_changes_between_members_as_percent_of_their_mean_size": 32.4}, "PBEsol against RPBE": {"on_each_member's_sign": {"agree": 7, "disagree": 0}, "on_each_pair's_order": {"agree": 16, "disagree": 1, "too_close_to_tell": 4}, "mean_difference": 0.203, "mean_absolute_difference_as_percent_of_the_mean_size": 16.2, "mean_absolute_difference_in_changes_between_members_as_percent_of_their_mean_size": 26.2}}}, {"quantity": "barrier for exchange with a surface atom, in eV", "methods_and_checks": ["Plane-wave PAW in the DFT code. Sites and paths were searched on a learned potential that was corrected to each member's first method, and were converged in every semilocal one, while any hybrid's values are single points. In an exchange the adatom takes a surface atom's place, and that atom becomes the adatom. On flat faces, mostly of metals, r²SCAN+rVV10's barriers have a median error of 26% against 87 measurements, which misses our mark of 20%."], "members": [{"member": "Ni(100)", "RPBE": 0.9, "r²SCAN+rVV10": 1.028}, {"member": "Cu(100)", "r²SCAN+rVV10": 0.64, "PBEsol": 0.594, "RPBE": 0.494}, {"member": "Rh(100)", "note": "Its own record lists a doubt.", "r²SCAN+rVV10": 0.73, "PBEsol": 0.718, "RPBE": 0.591}, {"member": "Pd(100)", "note": "Its own record lists a doubt, and the adatom is only metastable on the surface. A rearranged structure has an adsorption energy of -7.84 eV in PBEsol.", "PBEsol": 0.149, "r²SCAN+rVV10": 0.418, "RPBE": 0.217}, {"member": "Ag(100)", "r²SCAN+rVV10": 0.352, "PBEsol": 0.378, "RPBE": 0.21}, {"member": "Ir(100)", "r²SCAN+rVV10": 0.587, "PBEsol": 0.675, "RPBE": 0.494}, {"member": "Pt(100)", "note": "Its own record lists a doubt, and the adatom is only metastable on the surface. A rearranged structure has an adsorption energy of -7.19 eV in r²SCAN+rVV10.", "r²SCAN+rVV10": 0.181, "PBEsol": 0.068, "RPBE": 0.066}, {"member": "Au(100)", "note": "Its own record lists a doubt, and the adatom is only metastable on the surface. A rearranged structure has an adsorption energy of -5.09 eV in r²SCAN+rVV10.", "r²SCAN+rVV10": 0.135, "PBEsol": 0.124, "RPBE": 0.035}], "agreement": {"margin": 0.02, "r²SCAN+rVV10 against RPBE": {"on_each_member's_sign": {"agree": 8, "disagree": 0}, "on_each_pair's_order": {"agree": 26, "disagree": 0, "too_close_to_tell": 2}, "mean_difference": 0.133, "mean_absolute_difference_as_percent_of_the_mean_size": 35.4, "mean_absolute_difference_in_changes_between_members_as_percent_of_their_mean_size": 11.0}, "PBEsol against RPBE": {"on_each_member's_sign": {"agree": 7, "disagree": 0}, "on_each_pair's_order": {"agree": 18, "disagree": 1, "too_close_to_tell": 2}, "mean_difference": 0.0856, "mean_absolute_difference_as_percent_of_the_mean_size": 34.9, "mean_absolute_difference_in_changes_between_members_as_percent_of_their_mean_size": 39.8}}}, {"quantity": "adsorption energy, in eV", "methods_and_checks": ["Plane-wave PAW in the DFT code. Sites and paths were searched on a learned potential that was corrected to each member's first method, and were converged in every semilocal one, while any hybrid's values are single points. An adsorption energy is from the clean slab and the free atom, and is negative where the atom binds. Against 26 measured adsorption energies of metal atoms, nearly all on metals, r²SCAN+rVV10's median error is 26% (0.53 eV; always guessing the measured median gives 15%), and it binds too strongly in 21. That misses our mark of 10%."], "members": [{"member": "Ni(100)", "RPBE": -5.281, "r²SCAN+rVV10": -6.203}, {"member": "Cu(100)", "r²SCAN+rVV10": -4.541, "PBEsol": -5.145, "RPBE": -3.728}, {"member": "Rh(100)", "note": "Its own record lists a doubt.", "r²SCAN+rVV10": -6.571, "PBEsol": -7.299, "RPBE": -5.723}, {"member": "Pd(100)", "note": "Its own record lists a doubt, and the adatom is only metastable on the surface. A rearranged structure has an adsorption energy of -7.84 eV in PBEsol.", "PBEsol": -6.411, "r²SCAN+rVV10": -5.776, "RPBE": -4.899}, {"member": "Ag(100)", "r²SCAN+rVV10": -3.407, "PBEsol": -3.981, "RPBE": -2.654}, {"member": "Ir(100)", "r²SCAN+rVV10": -7.176, "PBEsol": -7.85, "RPBE": -6.268}, {"member": "Pt(100)", "note": "Its own record lists a doubt, and the adatom is only metastable on the surface. A rearranged structure has an adsorption energy of -7.19 eV in r²SCAN+rVV10.", "r²SCAN+rVV10": -6.814, "PBEsol": -7.287, "RPBE": -5.775}, {"member": "Au(100)", "note": "Its own record lists a doubt, and the adatom is only metastable on the surface. A rearranged structure has an adsorption energy of -5.09 eV in r²SCAN+rVV10.", "r²SCAN+rVV10": -4.552, "PBEsol": -5.111, "RPBE": -3.71}], "agreement": {"margin": 0.02, "all methods": {"on_each_member's_sign": {"agree": 8, "disagree": 0}, "on_each_pair's_order": {"agree": 26, "disagree": 0, "too_close_to_tell": 2}}, "r²SCAN+rVV10 against RPBE": {"on_each_member's_sign": {"agree": 8, "disagree": 0}, "on_each_pair's_order": {"agree": 27, "disagree": 0, "too_close_to_tell": 1}, "mean_difference": -0.875, "mean_absolute_difference_as_percent_of_the_mean_size": 18.4, "mean_absolute_difference_in_changes_between_members_as_percent_of_their_mean_size": 6.6}, "PBEsol against RPBE": {"on_each_member's_sign": {"agree": 7, "disagree": 0}, "on_each_pair's_order": {"agree": 19, "disagree": 0, "too_close_to_tell": 2}, "mean_difference": -1.48, "mean_absolute_difference_as_percent_of_the_mean_size": 31.5, "mean_absolute_difference_in_changes_between_members_as_percent_of_their_mean_size": 7.1}}}]}